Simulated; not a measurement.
{"formula": "BaCuRuO5", "space_group": "C2/c", "property": "magnetic ground state among collinear orders", "method": {"name": "r²SCAN+U (U = 3 eV on Cu)", "program": "dft", "known_error": "It can choose the wrong order, or give one to a crystal that really has none, and on three antiferromagnets of divalent Cu in our tests, r²SCAN with a U made the strongest coupling 1.3 to 1.9 times the measured one. Its competing phases and elements may have used any of our builds. Put on one zero, their energies agreed within 0.13 meV per atom in nine of ten, but about one magnetic run in fifty ended in another state."}, "notes": ["The moments are spins alone, and a site's is that within a sphere whose radius is about 0.4 of its atom's shortest bond. That holds only a third to three quarters of a 4d or 5d ion's spin.", "A label such as O1 counts that element's sites, in the structure's order."], "caution": "Some of these results are doubtful; see the notes after them.", "structure": {"cell": {"a": 6.476, "b": 9.521, "c": 7.297, "beta": 107.35}, "sites": [["Ba", "4e", 0, 0.3382, 0.25], ["Cu", "4e", 0, 0.6882, 0.25], ["Ru", "4a", 0, 0, 0], ["O", "4e", 0, 0.0586, 0.25], ["O", "8f", 0.0811, 0.1857, 0.5868], ["O", "8f", 0.2035, 0.4426, 0.9382]], "relaxed_in": "r²SCAN+U (U = 3 eV on Cu)", "starting_structure": "a calculated one from the Alexandria database"}, "values": {"magnetic_order": "antiferromagnetic", "kind_of_order_is_decided_in_this_method": false, "net_moment_μB_per_formula_unit": 0.0, "site_moments_μB": {"Cu": [0.55, -0.55], "Ru": [0.86, -0.86], "O1": [0.08, -0.08], "O2": [0.06, -0.06], "O3": [0.18, -0.18]}, "list_of_orders": [{"order": "the ground state's order (spins opposed in all of the Cu–Ru pairs at 3.48 Å, none of the Ru–Ru pairs at 3.65 Å, none of the Cu–Ru pairs at 3.68 Å and all of the Cu–Cu pairs at 4.25 Å)", "energy_meV_per_magnetic_atom": -1.8}, {"order": "spins opposed in all of the Cu–Ru pairs at 3.48 Å, none of the Ru–Ru pairs at 3.65 Å, half of the Cu–Ru pairs at 3.68 Å and half of the Cu–Cu pairs at 4.25 Å", "energy_meV_per_magnetic_atom": -0.9}, {"order": "Cu opposed to Ru (spins opposed in all of the Cu–Ru pairs at 3.48 Å, none of the Ru–Ru pairs at 3.65 Å, all of the Cu–Ru pairs at 3.68 Å and none of the Cu–Cu pairs at 4.25 Å)", "energy_meV_per_magnetic_atom": 0}, {"order": "spins opposed in half of the Cu–Ru pairs at 3.48 Å, all of the Ru–Ru pairs at 3.65 Å, half of the Cu–Ru pairs at 3.68 Å and all of the Cu–Cu pairs at 4.25 Å", "energy_meV_per_magnetic_atom": 32}]}, "ground_state": {"method": "r²SCAN+U", "program": "dft", "energy_above_hull_meV_per_atom": 120}, "notes_on_the_results": {"notes": ["By their coarse meshes of k-points, the list's energies can be several meV off.", "The magnetic order is undecided, since the lowest states are too close to rank with confidence. One of them has a net moment of 1.0 μB per formula unit, and the values are for another. Spins are opposed in all of the Cu–Ru pairs at 3.48 Å and in none of the Ru–Ru pairs at 3.65 Å. The spins form alternating (1 0 −2) layers, 1.8 Å apart. The pairs that O bridges at over 140° are Ru–O–Ru at 3.65 Å (146°), all parallel.", "This is the lowest state found from 18 collinear starts. The list's distances and energies, per Cu or Ru atom, are from rougher runs with fewer k-points, on the structure relaxed from parallel spins. With the two compared states relaxed and with the full k-points, this state lies 3.2 meV per Cu or Ru atom below the state that parallel spins led to. Some spins of a parallel start turned over by themselves, so there is no relaxed parallel state to compare with. The list leaves out further states, from +36 up.", "The electrons with a U may settle in several states, and this is the lowest that a search found in this cell. A run that starts from free atoms' orbitals, with high parallel spins, ends instead in another metallic state. That lies 14 meV per atom above the lowest state that a search of the orbitals finds, with both on a starting guess that a learned potential had relaxed and DFT hadn't.", "The crystal comes out as a metal with its U, which suits insulators: a U favours moments, and an order of charges or orbitals that would open a gap can be missed.", "The ground state leaves out spin–orbit coupling, which is strong on Ru, and can change or remove the moments, and with them the order and any gap."]}}